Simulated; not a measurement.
{"formula": "YPS4", "space_group": "P-1", "property": "phonon spectrum", "method": {"name": "harmonic phonons by finite displacements in r²SCAN+rVV10", "program": "The DFT code for the forces and phonopy 4.13 for the interpolation, with our own scripts for the force constants and sums", "known_error": "In our tests of r²SCAN on insulators without moments, the highest optical frequency at Γ, without any longitudinal shift, was typically 1.3% from the measured one (91 crystals) and the entropy at 298 K 1.2% (62), with nine in ten within about 6 and 4%, but one soft polar mode was 30% too low."}, "notes": ["The force constants are from frozen waves at 8 distinct wavevectors, on a superlattice that is at least 12 Å across.", "The LO–TO splitting is from Born charges and ε∞ found by perturbation theory with r²SCAN.", "The optical frequencies at Γ are without the shift of the longitudinal modes.", "The sums over the modes are given whether or not the crystal survives to each temperature, and leave out anharmonicity and thermal expansion.", "An instability between the calculated wavevectors could be missed, as could a weak one to a uniform strain.", "The Debye temperature is that of a Debye spectrum with the same mean frequency, and can lie far from the usual one, which rests on the sound waves.", "The dispersion's lines are in the reciprocal axes of the conventional cell, and run from Γ up to the wave that doubles the primitive cell. A point with * is interpolated, which is least sure for the lowest branches, and can make a real mode imaginary. At ζ = 0 the longitudinal modes have their shift for that direction.", "Wavevectors q are in the reciprocal axes of the conventional cell.", "The remaining notes are on the crystal's structure and ground state.", "The gap in r²SCAN+rVV10 is typically 20 to 30% too narrow, by our tests."], "caution": "Some of these results are doubtful; see the notes after them.", "structure": {"cell": {"a": 6.401, "b": 6.51, "c": 6.852, "alpha": 86.93, "beta": 87.51, "gamma": 84.22}, "sites": [["Y", "2i", 0.2093, 0.2118, 0.0658], ["P", "2i", 0.302, 0.7589, 0.7957], ["S", "2i", 0.0951, 0.0162, 0.7389], ["S", "2i", 0.1168, 0.523, 0.7635], ["S", "2i", 0.3796, 0.7694, 0.085], ["S", "2i", 0.4403, 0.2582, 0.3804]], "relaxed_in": "r²SCAN+rVV10", "starting_structure": "a calculated one from the Alexandria database"}, "values": {"has_imaginary_modes": false, "highest_frequency_cm-1": 633, "optical_frequencies_at_gamma_cm-1": [88, 92, 95, 100, 123, 125, 136, 151, 162, 175, 184, 189, 190, 195, 201, 212, 239, 252, 257, 276, 281, 287, 293, 311, 320, 420, 421, 521, 532, 544, 547, 604, 611], "highest_longitudinal_frequency_at_gamma_cm-1": 633, "frequencies_at_zone_boundary_cm-1": {"q = (0, 0, 1/2)": [25, 33, 47, 82, 91, 95, 103, 115, 129, 133, 146, 166, 170, 184, 187, 191, 199, 208, 211, 236, 251, 257, 274, 283, 289, 293, 311, 324, 420, 422, 523, 529, 545, 553, 607, 618], "q = (0, 1/2, 0)": [32, 50, 52, 74, 81, 105, 107, 115, 136, 144, 157, 162, 182, 188, 195, 196, 205, 208, 231, 237, 261, 262, 275, 275, 284, 293, 306, 307, 416, 417, 534, 539, 549, 550, 603, 605], "q = (0, 1/2, 1/2)": [39, 52, 57, 76, 80, 97, 112, 118, 137, 145, 158, 158, 183, 185, 194, 197, 204, 207, 235, 237, 257, 258, 274, 275, 284, 294, 306, 309, 416, 417, 531, 537, 545, 549, 606, 607], "q = (1/2, 0, 1/2)": [41, 54, 60, 70, 87, 104, 111, 123, 143, 144, 148, 156, 162, 165, 178, 193, 205, 211, 234, 235, 249, 260, 276, 276, 287, 293, 324, 325, 419, 421, 526, 529, 543, 554, 611, 630], "q = (1/2, 1/2, 1/2)": [42, 68, 69, 94, 94, 104, 104, 116, 133, 137, 154, 160, 167, 169, 196, 201, 216, 227, 233, 234, 259, 261, 270, 271, 287, 290, 312, 314, 415, 416, 534, 538, 543, 547, 610, 614], "q = (1/2, 1/2, 0)": [42, 72, 73, 90, 93, 103, 107, 107, 131, 137, 156, 164, 168, 170, 196, 204, 216, 225, 229, 235, 260, 260, 269, 272, 287, 293, 312, 313, 415, 416, 531, 539, 542, 550, 613, 614], "q = (1/2, 0, 0)": [49, 52, 56, 60, 104, 109, 114, 120, 132, 142, 151, 151, 160, 165, 180, 190, 205, 210, 237, 238, 253, 257, 275, 278, 288, 297, 322, 327, 419, 421, 520, 537, 543, 552, 616, 631]}, "dispersion_cm-1": {"(ζ, 0, 0)": {"ζ = 0": [0, 0, 0, 89, 92, 95, 100, 124, 125, 136, 151, 164, 175, 185, 189, 191, 201, 212, 223, 239, 252, 257, 276, 281, 287, 306, 311, 333, 420, 421, 521, 532, 544, 553, 611, 630], "ζ = 1/4*": [26, 29, 57, 73, 95, 102, 108, 119, 129, 135, 149, 159, 172, 181, 182, 193, 199, 207, 228, 243, 252, 257, 275, 279, 288, 301, 315, 331, 420, 421, 520, 535, 544, 552, 614, 630], "ζ = 1/2": [49, 52, 56, 60, 104, 109, 114, 120, 132, 142, 151, 151, 160, 165, 180, 190, 205, 210, 237, 238, 253, 257, 275, 278, 288, 297, 322, 327, 419, 421, 520, 537, 543, 552, 616, 631]}, "(0, ζ, 0)": {"ζ = 0": [0, 0, 0, 92, 95, 97, 100, 125, 125, 136, 151, 166, 175, 185, 189, 195, 196, 212, 212, 239, 257, 260, 276, 281, 287, 294, 311, 320, 420, 421, 532, 544, 547, 549, 605, 611], "ζ = 1/4*": [20, 26, 50, 80, 85, 101, 105, 122, 128, 145, 152, 161, 181, 186, 191, 196, 197, 209, 222, 239, 258, 263, 275, 278, 286, 293, 308, 314, 418, 419, 533, 542, 547, 550, 604, 608], "ζ = 1/2": [32, 50, 52, 74, 81, 105, 107, 115, 136, 144, 157, 162, 182, 188, 195, 196, 205, 208, 231, 237, 261, 262, 275, 275, 284, 293, 306, 307, 416, 417, 534, 539, 549, 550, 603, 605]}, "(0, 0, ζ)": {"ζ = 0": [0, 0, 0, 88, 92, 95, 100, 125, 125, 136, 151, 165, 175, 185, 189, 191, 195, 201, 212, 239, 252, 257, 276, 281, 287, 295, 311, 324, 420, 422, 521, 532, 544, 553, 611, 612], "ζ = 1/4*": [17, 23, 32, 85, 92, 95, 100, 120, 129, 133, 149, 165, 172, 185, 188, 191, 197, 205, 212, 238, 251, 257, 275, 282, 287, 295, 311, 324, 420, 422, 522, 531, 545, 553, 608, 616], "ζ = 1/2": [25, 33, 47, 82, 91, 95, 103, 115, 129, 133, 146, 166, 170, 184, 187, 191, 199, 208, 211, 236, 251, 257, 274, 283, 289, 293, 311, 324, 420, 422, 523, 529, 545, 553, 607, 618]}}, "density_of_states": {"bin_width_cm-1": 40, "percent_of_modes": [2, 7, 12, 11, 12, 11, 11, 10, 1, 0, 6, 0, 0, 11, 0, 6]}, "mean_frequency_cm-1": 259, "mean_frequency_by_element_cm-1": {"Y": 140, "P": 411, "S": 251}, "debye_temperature_of_the_mean_frequency_K": 498, "widest_gap_cm-1": 98, "branch_groups": [{"branches": 28, "range_cm-1": [0, 335], "kinetic_energy_percent": {"S": 70, "Y": 21}}, {"branches": 2, "range_cm-1": [415, 422], "kinetic_energy_percent": {"S": 99}}, {"branches": 4, "range_cm-1": [520, 564], "kinetic_energy_percent": {"P": 61, "S": 39}}, {"branches": 2, "range_cm-1": [603, 633], "kinetic_energy_percent": {"P": 62, "S": 37}}], "zero_point_energy_meV_per_atom": 48.2, "vibrational_free_energy_meV_per_atom": {"50 K": 48, "100 K": 45, "200 K": 30, "298 K": 7, "600 K": -105, "1000 K": -311}, "vibrational_entropy_J_per_K_mol_atoms": {"50 K": 2.9, "100 K": 8.6, "200 K": 19.0, "298 K": 27.0, "600 K": 43.0, "1000 K": 55.4}, "isochoric_heat_capacity_J_per_K_mol_atoms": {"50 K": 5.1, "100 K": 11.6, "200 K": 18.4, "298 K": 21.3, "600 K": 23.9, "1000 K": 24.5}, "isochoric_specific_heat_at_298_K_J_per_g_K": 0.515, "mean_on_site_force_constant_N_per_m": {"Y": 134, "P": 383, "S": 156}, "rms_displacement_along_one_axis_at_298_K_Å": {"Y": 0.124, "P": 0.114, "S": 0.129}, "rms_displacement_along_one_axis_at_0_K_Å": {"Y": 0.045, "P": 0.049, "S": 0.056}, "rms_displacement_by_axis_at_298_K_Å": {"Y": {"a": 0.105, "b": 0.12, "c": 0.142}, "P": {"a": 0.106, "b": 0.105, "c": 0.129}, "S": {"a": 0.122, "b": 0.129, "c": 0.137}}}, "ground_state": {"method": "r²SCAN+rVV10", "program": "dft", "energy_above_hull_meV_per_atom": 15, "magnetic_order": "none"}, "notes_on_the_results": {"notes": ["The zone's boundary is listed only where a wave doubles the cell. The softest mode there has 46% of its kinetic energy on S, 43% on Y and 11% on P, and moves the atoms mostly along b.", "The displacements are rough, since they rest on long waves that slide layers, chains or molecules past one another.", "The remaining notes are on the crystal's structure and ground state.", "The crystal lies 15 meV per atom above another structure of this formula, a measured one (COD 1536859) in space group I4_1/acd."]}, "run_times": {"this_property": ["r²SCAN+rVV10 single point, 163 runs: from 7 s (12 atoms, 96 k-points) to 25 s (24 atoms, 48 k-points) on 16 vCPUs, summing to 38 min.", "r²SCAN DFPT permittivity and Born charges with their ground state (12 atoms, 60 k-points, further k-points of its own for the field's response): 27 s on 16 vCPUs (AMD EPYC).", "phonopy, phonon spectrum and thermal properties from given force constants (12 atoms): 9 s on 4 vCPUs (Intel Xeon).", "phonopy, phonon density of states from given force constants (12 atoms): 4 s on 4 vCPUs (Intel Xeon).", "phonopy, phonon dispersion from given force constants (12 atoms): 2 s on 4 vCPUs (Intel Xeon).", "Together these used 10 vCPU-hours."]}}